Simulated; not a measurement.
{"formula": "SnSb3(PO4)4", "space_group": "Pm", "property": "effective masses", "method": {"name": "r²SCAN without spin–orbit coupling or phonons, as the bare bands' conductivity masses, averaged over each edge's carriers at 300 K", "program": "The DFT code and BoltzTraP2 26.3.1"}, "notes": ["A carrier's mass is the harmonic mean over directions.", "The distance to the next band is the least at one k-point, among the states within 0.1 eV of the edge.", "The moments are held in their order, which a real crystal may have lost at 300 K. Another order, even of nearly the same energy, can halve or double a heavy mass.", "Values are capped at 50 mₑ. A heavier mass is only rough, and the interpolation's noise can make it far too light.", "The remaining notes are on the crystal's structure and ground state.", "r²SCAN can choose the wrong magnetic order, or give one to a crystal that really has none."], "caution": "Some of these results are doubtful; see the notes after them.", "structure": {"cell": {"a": 5.173, "b": 6.716, "c": 9.555, "beta": 90.83}, "sites": [["Sn", "1a", 0.0788, 0, -0.0376], ["Sb", "1a", 0.265, 0, 0.4538], ["Sb", "1b", 0.5799, 0.5, 0.1389], ["Sb", "1b", 0.7775, 0.5, 0.6346], ["P", "1a", 0.6165, 0, 0.1832], ["P", "1a", 0.7379, 0, 0.6801], ["P", "1b", 0.1343, 0.5, 0.9051], ["P", "1b", 0.2339, 0.5, 0.4069], ["O", "1a", 0.4453, 0, 0.6398], ["O", "1a", -0.0923, 0, 0.1516], ["O", "1a", 0.6044, 0, 0.3445], ["O", "1a", 0.7414, 0, 0.841], ["O", "1b", 0.1259, 0.5, 0.7435], ["O", "1b", 0.2364, 0.5, 0.2444], ["O", "1b", 0.9431, 0.5, 0.4456], ["O", "1b", 0.426, 0.5, 0.946], ["O", "2c", 0.3737, 0.317, 0.4651], ["O", "2c", -0.002, 0.3168, 0.9645], ["O", "2c", 0.8766, 0.1827, 0.6212], ["O", "2c", 0.476, 0.182, 0.1204]], "relaxed_in": "r²SCAN", "starting_structure": "a calculated one from the Materials Project"}, "values": {"electron_mass_mₑ": 6.7, "electron_masses_by_direction_mₑ": {"along b": 3.3, "along a": 7.2, "normal to the ab plane": "over 50"}, "electron_density_of_states_mass_mₑ": 10, "effective_density_of_conduction_states_at_300_K_per_cm3": 8e+20, "distance_to_the_next_conduction_band_of_its_spin_eV": 2.75, "hole_mass_mₑ": 6.0, "hole_masses_by_direction_mₑ": {"along b": 2.2, "at 17° from a": 37, "at 17° from the normal to the ab plane": "over 50"}, "hole_density_of_states_mass_mₑ": 10, "effective_density_of_valence_states_at_300_K_per_cm3": 8.4e+20, "distance_to_the_next_valence_band_of_its_spin_eV": 0.27}, "ground_state": {"method": "r²SCAN", "program": "dft", "energy_above_hull_meV_per_atom": 55, "magnetic_order": "antiferromagnetic"}, "notes_on_the_results": {"notes": ["Electrons: 3.34 mₑ along b, 7.20 along a and 150 normal to the ab plane, with a harmonic mean of 6.75. Their density-of-states mass, with all bands and valleys, is 10.0 mₑ. At the edge's own wavevector, the next band of its spin lies 2.80 eV higher. Among the states within 0.1 eV of the edge, that vertical distance falls to about 2.75 eV.", "Holes: 2.17 mₑ along b, 37.1 at 17° from a and 85 at 17° from the normal to the ab plane, with a harmonic mean of 6.01. Their density-of-states mass, with all bands and valleys, is 10.4 mₑ. At the edge's own wavevector, the next band of its spin lies 0.68 eV lower. Among the states within 0.1 eV of the edge, that vertical distance falls to about 0.27 eV.", "The magnetic cell is twice as large as the crystal's primitive cell. That folds the bands, so the next band can be the same one, brought from another wavevector.", "The remaining notes are on the crystal's structure and ground state.", "The crystal's relaxation moved far from the starting structure.", "Each spin is spread over several atoms or lies between them. The spin density's absolute value adds up to 0.97 μB per formula unit, and the moments within atomic spheres, without their signs, to 0.36. The state that counts as parallel spins has a net moment of 1.00 μB per formula unit.", "Where a spin is spread over several atoms, as here, the gap in r²SCAN was typically about half of HSE06's in our tests."], "on_the_method": {"known_error": "We have no test on magnets or on bands as narrow as its electrons' and holes', whose masses depend strongly on the functional, and whose real carriers often hop as small polarons."}}, "run_times": {"this_property": ["r²SCAN single point with band energies, 5 runs (48 atoms, 60 k-points, spin-polarised): from 3.5 min (bands at 30 k-points) to 31 min (bands at 320 k-points) on 16 vCPUs (Intel Xeon), summing to 58 min.", "r²SCAN single point with band energies (48 atoms, 60 k-points, bands at 2 k-points, spin-polarised): 4.2 min on 4 vCPUs (Intel Xeon).", "BoltzTraP2, band interpolation and Boltzmann transport (48 atoms, 8 bands, 332 irreducible k-points): 6 s on 4 vCPUs (AMD EPYC).", "Together these used 16 vCPU-hours."]}}